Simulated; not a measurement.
{"formula": "HfZr3N", "space_group": "Cm", "property": "plasma frequency and Fermi velocity", "method": {"name": "r²SCAN", "program": "The DFT code and BoltzTraP2 26.3.1", "known_error": "In our tests on 28 metals, its plasma frequencies missed the measured ones by 13% in the median and were mostly too high, most of all in the magnets Fe and FeSn, at 1.7 and 2.6 times the measured."}, "notes": ["BoltzTraP2 interpolated the bands from 768 irreducible k-points. The sums over the Fermi surface are at 300 K, without spin–orbit coupling. The plasma frequency is Drude's, unscreened. All electrons are taken to have one mean free path λ, which isn't calculated. Correlations that make electrons heavier are left out."], "caution": "The crystal's structure or ground state is in some doubt; see the notes after the results.", "values": {"plasma_frequency_eV": 1.43, "rms_fermi_velocity_1e5_m_per_s": 2.11, "resistivity_times_mean_free_path_1e-16_ohm_m2": 56.7, "lowest_plasma_frequency_eV": 1.13, "highest_plasma_frequency_eV": 1.83, "resistivity_times_mean_free_path_along_best_axis_1e-16_ohm_m2": 37.3, "resistivity_times_mean_free_path_along_worst_axis_1e-16_ohm_m2": 82.9}, "structure": {"cell": {"a": 10.455, "b": 6.529, "c": 5.669, "beta": 90.13}, "sites": [["Hf", "2a", 0, 0, 0], ["Hf", "2a", 0.2523, 0, 0.3302], ["Zr", "2a", 0.4978, 0, 0.9737], ["Zr", "2a", 0.7463, 0, 0.3272], ["Zr", "4b", 0.2486, 0.2502, 0.8088], ["Zr", "4b", 0.4994, 0.2435, 0.4958], ["N", "2a", 0.3664, 0, 0.6534], ["N", "2a", 0.6306, 0, 0.6568]], "relaxed_in": "r²SCAN", "starting_structure": "a calculated one from the Alexandria database"}, "ground_state": {"method": "r²SCAN", "program": "dft", "energy_above_hull_meV_per_atom": 45, "magnetic_order": "none"}, "notes_on_the_results": {"notes": ["The plasma frequency is 1.83 eV along a, 1.22 along b and 1.13 along c, with a root mean square of 1.43. On their own k-mesh, these sums have 0.34 states per eV and atom at the Fermi level.", "The resistivity times λ is 37.3 × 10⁻¹⁶ Ω m² at 2° from the normal to the bc plane, 71.0 along b and 82.9 at 2° from c, with a harmonic mean of 56.7.", "The remaining notes are on the crystal's structure and ground state.", "Another structure of this formula, one from Alexandria in space group Pmn2_1, lies 28 meV per atom below the crystal."]}, "run_times": {"this_property": ["r²SCAN single point with band energies, 5 runs (10 atoms, 240 k-points): from 18 s (bands at 105 k-points) to 40 s (bands at 768 k-points) on 16 vCPUs (AMD EPYC), summing to 2.6 min.", "BoltzTraP2, band interpolation and Boltzmann transport, 3 runs (10 atoms, 6 bands): from 3 s (105 irreducible k-points) to 4 s (768 irreducible k-points) on 4 vCPUs (Intel Xeon), summing to 10 s.", "Together these used 43 vCPU-minutes."]}}